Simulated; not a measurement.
{"series": "Hf adatoms at steps of Ag", "what_changes": "the step", "about": "These values are gathered from the members' own records, and the series may have further members that aren't given here. A pair of members is compared in the methods that have both. The methods disagree on it if two put it in opposite orders, each by more than any stated margin, and it's otherwise too close to tell if one is within that margin. Signs are counted likewise. A percentage is null where the mean size is within the margin. Agreement between methods doesn't show that they're right.", "quantities": [{"quantity": "barrier for hopping along the step's foot, in eV", "methods_and_checks": ["Plane-wave PAW in the DFT code. Sites and paths were searched on a learned potential that was corrected to each member's first method, and were converged in every semilocal one, while any hybrid's values are single points. The steps lie only four to six rows apart, and wider terraces weren't tried. That, the slab's thinness and its k-mesh can each move a small value by a large part of itself. A barrier for hopping is the highest saddle on the lowest route that was found from the adatom's lowest site to a copy of it, less that site's energy. Against 5 measured barriers along steps, r²SCAN+rVV10's median error is 35% (0.27 eV), and against 10 measured Ehrlich–Schwoebel barriers it is 0.15 eV (120% of their mean size), with 0.68 eV the worst. PBEsol's are 39% and 136%, and RPBE's 30% and 98%. Always guessing the median measured value would err by 18% and 0.05 eV (44%), so both miss our marks. It was noticed afterwards that one measured descent probably counts from a trap at the step's brink. Counted so, r²SCAN+rVV10's median error falls to 0.10 eV (85%), which still misses. Real steps have kinks, at which descent can be easier."], "members": [{"member": "a B step (with a triangular microfacet) of Ag(111)", "note": "Its own record lists a doubt, and the adatom is only metastable on the surface.", "r²SCAN+rVV10": 0.366, "PBEsol": 0.35, "RPBE": 0.119}, {"member": "an A step (with a square microfacet) of Ag(111)", "note": "Its own record lists a doubt, and the adatom is only metastable on the surface.", "r²SCAN+rVV10": 0.362, "PBEsol": 0.44, "RPBE": 0.385}], "agreement": {"margin": 0.02, "all methods": {"on_each_member's_sign": {"agree": 2, "disagree": 0}, "on_each_pair's_order": {"agree": 0, "disagree": 0, "too_close_to_tell": 1}}, "PBEsol against r²SCAN+rVV10": {"on_each_member's_sign": {"agree": 2, "disagree": 0}, "on_each_pair's_order": {"agree": 0, "disagree": 0, "too_close_to_tell": 1}, "mean_difference": 0.031, "mean_absolute_difference_as_percent_of_the_mean_size": 12.9, "mean_absolute_difference_in_changes_between_members_as_percent_of_their_mean_size": null}, "RPBE against r²SCAN+rVV10": {"on_each_member's_sign": {"agree": 2, "disagree": 0}, "on_each_pair's_order": {"agree": 0, "disagree": 0, "too_close_to_tell": 1}, "mean_difference": -0.112, "mean_absolute_difference_as_percent_of_the_mean_size": 37.1, "mean_absolute_difference_in_changes_between_members_as_percent_of_their_mean_size": null}}}, {"quantity": "Ehrlich–Schwoebel barrier, by a hop, in eV", "methods_and_checks": ["Plane-wave PAW in the DFT code. Sites and paths were searched on a learned potential that was corrected to each member's first method, and were converged in every semilocal one, while any hybrid's values are single points. The steps lie only four to six rows apart, and wider terraces weren't tried. That, the slab's thinness and its k-mesh can each move a small value by a large part of itself. An Ehrlich–Schwoebel barrier is the descent's saddle less that of the terrace's hop. Against 5 measured barriers along steps, r²SCAN+rVV10's median error is 35% (0.27 eV), and against 10 measured Ehrlich–Schwoebel barriers it is 0.15 eV (120% of their mean size), with 0.68 eV the worst. PBEsol's are 39% and 136%, and RPBE's 30% and 98%. Always guessing the median measured value would err by 18% and 0.05 eV (44%), so both miss our marks. It was noticed afterwards that one measured descent probably counts from a trap at the step's brink. Counted so, r²SCAN+rVV10's median error falls to 0.10 eV (85%), which still misses. Real steps have kinks, at which descent can be easier."], "members": [{"member": "a B step (with a triangular microfacet) of Ag(111)", "note": "Its own record lists a doubt, and the adatom is only metastable on the surface."}, {"member": "an A step (with a square microfacet) of Ag(111)", "note": "Its own record lists a doubt, and the adatom is only metastable on the surface."}]}, {"quantity": "Ehrlich–Schwoebel barrier, by exchange, in eV", "methods_and_checks": ["Plane-wave PAW in the DFT code. Sites and paths were searched on a learned potential that was corrected to each member's first method, and were converged in every semilocal one, while any hybrid's values are single points. The steps lie only four to six rows apart, and wider terraces weren't tried. That, the slab's thinness and its k-mesh can each move a small value by a large part of itself. An Ehrlich–Schwoebel barrier is the descent's saddle less that of the terrace's hop. Against 5 measured barriers along steps, r²SCAN+rVV10's median error is 35% (0.27 eV), and against 10 measured Ehrlich–Schwoebel barriers it is 0.15 eV (120% of their mean size), with 0.68 eV the worst. PBEsol's are 39% and 136%, and RPBE's 30% and 98%. Always guessing the median measured value would err by 18% and 0.05 eV (44%), so both miss our marks. It was noticed afterwards that one measured descent probably counts from a trap at the step's brink. Counted so, r²SCAN+rVV10's median error falls to 0.10 eV (85%), which still misses. Real steps have kinks, at which descent can be easier."], "members": [{"member": "a B step (with a triangular microfacet) of Ag(111)", "note": "Its own record lists a doubt, and the adatom is only metastable on the surface."}, {"member": "an A step (with a square microfacet) of Ag(111)", "note": "Its own record lists a doubt, and the adatom is only metastable on the surface."}]}, {"quantity": "energy at the step's foot, from the terrace, in eV", "methods_and_checks": ["Plane-wave PAW in the DFT code. Sites and paths were searched on a learned potential that was corrected to each member's first method, and were converged in every semilocal one, while any hybrid's values are single points. The steps lie only four to six rows apart, and wider terraces weren't tried. That, the slab's thinness and its k-mesh can each move a small value by a large part of itself. It is negative where the step's foot binds the adatom more strongly than the terrace does. It wasn't checked against measurements."], "members": [{"member": "a B step (with a triangular microfacet) of Ag(111)", "note": "Its own record lists a doubt, and the adatom is only metastable on the surface."}, {"member": "a close-packed step of Ag(100)", "note": "Its own record lists a doubt, and the adatom is only metastable on the surface.", "r²SCAN+rVV10": -0.634, "PBEsol": -0.69}, {"member": "an A step (with a square microfacet) of Ag(111)", "note": "Its own record lists a doubt, and the adatom is only metastable on the surface."}]}, {"quantity": "adsorption energy at the step's foot, in eV", "methods_and_checks": ["Plane-wave PAW in the DFT code. Sites and paths were searched on a learned potential that was corrected to each member's first method, and were converged in every semilocal one, while any hybrid's values are single points. The steps lie only four to six rows apart, and wider terraces weren't tried. That, the slab's thinness and its k-mesh can each move a small value by a large part of itself. An adsorption energy is from the clean slab and the free atom, and is negative where the atom binds. Against 26 measured adsorption energies of metal atoms, nearly all on metals, r²SCAN+rVV10's median error is 26% (0.53 eV; always guessing the measured median gives 15%), and it binds too strongly in 21. That misses our mark of 10%."], "members": [{"member": "a B step (with a triangular microfacet) of Ag(111)", "note": "Its own record lists a doubt, and the adatom is only metastable on the surface.", "r²SCAN+rVV10": -4.379, "PBEsol": -5.035, "RPBE": -3.525}, {"member": "a close-packed step of Ag(100)", "note": "Its own record lists a doubt, and the adatom is only metastable on the surface.", "r²SCAN+rVV10": -4.2, "PBEsol": -4.917, "RPBE": -3.351}, {"member": "an A step (with a square microfacet) of Ag(111)", "note": "Its own record lists a doubt, and the adatom is only metastable on the surface.", "r²SCAN+rVV10": -4.274, "PBEsol": -4.969, "RPBE": -3.449}], "agreement": {"margin": 0.02, "all methods": {"on_each_member's_sign": {"agree": 3, "disagree": 0}, "on_each_pair's_order": {"agree": 3, "disagree": 0}}, "PBEsol against r²SCAN+rVV10": {"on_each_member's_sign": {"agree": 3, "disagree": 0}, "on_each_pair's_order": {"agree": 3, "disagree": 0}, "mean_difference": -0.689, "mean_absolute_difference_as_percent_of_the_mean_size": 16.1, "mean_absolute_difference_in_changes_between_members_as_percent_of_their_mean_size": 34.1}, "RPBE against r²SCAN+rVV10": {"on_each_member's_sign": {"agree": 3, "disagree": 0}, "on_each_pair's_order": {"agree": 3, "disagree": 0}, "mean_difference": 0.843, "mean_absolute_difference_as_percent_of_the_mean_size": 19.7, "mean_absolute_difference_in_changes_between_members_as_percent_of_their_mean_size": 16.2}}}]}